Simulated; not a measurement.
{"formula": "Mg2CdTe3", "space_group": "Cc", "property": "point defect", "of": {"defect": "interstitial H"}, "method": {"name": "DD-RSH-CAM supercell at one k-point, with the atoms held where r²SCAN+rVV10 left them after a search in PBEsol, and corrected for its size", "program": "VASP 6.6.1, with our DFT code for the band gap and the permittivities, and pydefect 0.10.1 for the correction", "known_error": "Hydrogen's levels were 0.13 eV from measured ones on average in eight semiconductors."}, "notes": ["Charges from +1 to −1 were calculated, in a supercell of 48 atoms whose images lie 12.1 Å apart. There, at one mean-value k-point, away from Γ, VASP relaxed eleven defect structures with PBEsol, and then, with r²SCAN+rVV10, the best at each charge that the defect held. A relaxation stops, often at its first step in the second functional, once it is predicted to gain under 4 meV more in the first or 8 meV in the second, and that gain is counted. One that runs out of steps may have up to 50 meV left. The size correction (after Kumagai and Oba) uses a static permittivity of 8.1 to 8.2 by axis.", "VASP then ran DD-RSH-CAM on four of the defect's structures and on the perfect cell, with the atoms held. Those are the states that were stable in r²SCAN or might become so, and the hybrid hasn't tested any other charge. The valence-band top is the perfect cell's highest level, moved by r²SCAN's step from its k-point to the true top, and the gap of 3.3 eV is DD-RSH-CAM's by our DFT code. These values leave out spin–orbit coupling, which narrows the ground state's gap by 0.26 eV. DD-RSH-CAM's share of exact exchange falls from 100% at short range to 18% at long range, which is the inverse of the crystal's electronic permittivity, and is half way between at 0.4 Å.", "Only its likeliest places were calculated, so a lower one may have been missed. Only the nearest neighbours are listed, so longer bonds may be left out.", "The remaining notes are on the crystal's structure and ground state.", "The gap in r²SCAN+rVV10 is typically 20 to 30% too narrow, by our tests.", "With spin–orbit coupling a gap in r²SCAN+rVV10 is usually too narrow, so it needn't be nearer the real one than the gap without."], "structure": {"cell": {"a": 7.914, "b": 13.713, "c": 7.921, "beta": 109.45}, "sites": [["Mg", "4a", 0, 0.0831, 0], ["Mg", "4a", 0.0017, 0.2495, 0.5001], ["Cd", "4a", 0.0016, 0.4161, 1.0007], ["Te", "4a", 0.3733, 0.0853, 0.122], ["Te", "4a", 0.3748, 0.2524, 0.6272], ["Te", "4a", 0.3806, 0.4166, 0.1272]], "relaxed_in": "r²SCAN+rVV10", "starting_structure": "a calculated one from the Alexandria database"}, "values": {"host_band_gap_eV": 3.3, "stable_charges": [1, -1], "transition_levels": [{"charges": "+1/-1", "above_valence_band_eV": 1.66, "below_conduction_band_eV": 1.64}]}, "ground_state": {"method": "r²SCAN+rVV10", "program": "our DFT code", "energy_above_hull_meV_per_atom": 2, "magnetic_order": "none"}, "notes_on_the_results": {"notes": ["As the Fermi level rises through the gap, the defect's charge goes from +1 to −1. (+1/−1) lies 1.66 eV above the valence-band top and 1.64 eV below the conduction-band bottom. It takes more than one electron at once (negative U), and there the charge 0 lies 0.66 eV higher.", "Counting from the valence-band top, the study from r²SCAN+rVV10's energies, in HSE06's gap of 2.7 eV, has (+1/−1) at 1.25 eV. That puts (+1/−1) 1.46 eV below HSE06's conduction-band bottom.", "At a charge of +1, it has 1 Te at 1.68 Å. At a charge of −1, it has 3 Mg at 2.01 to 2.08 Å, and 3 Mg atoms have moved 0.6 to 0.7 Å towards it."]}, "run_times": {"this_property": ["Our DFT code, r²SCAN DFPT permittivity and Born charges with their ground state (12 atoms, 36 k-points, further k-points of its own for the field's response): 88 s on 16 vCPUs (AMD EPYC).", "Our DFT code, RPA@r²SCAN dielectric matrix at one q-point with its ground state (12 atoms, 1 k-point, 1,691 empty bands, 150 eV screening cutoff): 46 s on 16 vCPUs (AMD EPYC).", "Our DFT code, DD-RSH-CAM single point (12 atoms, 3×3×3 k-mesh): 2.1 min on 16 vCPUs (AMD EPYC).", "Our DFT code, DD-RSH-CAM's screened stand-in single point with band energies (12 atoms, 3×3×3 k-mesh, bands at 1 k-point): 2.9 min on 16 vCPUs (AMD EPYC).", "Our DFT code, r²SCAN single point, 2 runs (12 atoms): 36 s (3×3×3 k-mesh) and 56 s (96 k-points) on 4 vCPUs (Intel Xeon Platinum 8488C).", "Our DFT code, r²SCAN single point with band energies, 3 runs (12 atoms): from 12 s (3×3×3 k-mesh, bands at 5 k-points) to 37 s (3×3×3 k-mesh, bands at 80 k-points) on 4 vCPUs (AMD EPYC), summing to 81 s.", "Our DFT code, HSE06 single point with band energies (12 atoms, 3×3×3 k-mesh, bands at 1 k-point): 86 s on 16 vCPUs (AMD EPYC).", "Our DFT code, r²SCAN DFPT Γ-point phonons, permittivity and Born charges with their ground state (12 atoms, 36 k-points, further k-points of its own for the field's response): 77 s on 16 vCPUs (AMD EPYC).", "pydefect, finite-size charge corrections, 17 runs: 2 to 3 s each on 4 vCPUs, summing to 41 s.", "Its runs, timed or not, include those on the perfect crystal, and the semilocal search for the defect's structures."]}}